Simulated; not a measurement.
{"formula": "SrAg2PbBr6", "space_group": "R-3", "property": "spin–orbit splittings at the band edges", "method": {"name": "r²SCAN with spin–orbit coupling", "program": "dft", "known_error": "In our tests on 11 semiconductors with no atom heavier than tellurium, r²SCAN's split-off energies were typically 5% under the measured ones (in Carrier and Wei, arXiv:cond-mat/0403409), while its gaps are usually too narrow, and its spin splittings have had only one test against measurement (Sakano et al., arXiv:1205.3005)."}, "notes": ["The bands, and so the gap, were made self-consistent with spin–orbit coupling, with no atom moved.", "The crystal has an inversion, which with time reversal keeps every level twofold, so no band's spins are split.", "Coordinates of k are in the reciprocal axes of the conventional cell.", "The remaining notes are on the crystal's structure and ground state.", "r²SCAN+rVV10 puts Cu's and Ag's filled d levels too high, so such a compound's gap is typically 1 to 2 eV too narrow, and can close.", "With spin–orbit coupling a gap in r²SCAN+rVV10 is usually too narrow, so it needn't be nearer the real one than the gap without."], "caution": "The crystal's structure or ground state is in some doubt; see the notes after the results.", "structure": {"cell": {"a": 7.232, "c": 21.113}, "sites": [["Ag", "6c", 0, 0, 0.3318], ["Sr", "3a", 0, 0, 0], ["Pb", "3b", 0, 0, 0.5], ["Br", "18f", 0.0051, 0.3519, 0.9206]], "relaxed_in": "r²SCAN+rVV10", "starting_structure": "a calculated one from the Alexandria database"}, "values": {"r²SCAN_gap_without_the_coupling_eV": 3.36, "r²SCAN_gap_with_the_coupling_eV": 2.81, "valence_top_at": "near k = (0.56, −0.21, 0.77)", "conduction_bottom_at": "zone-boundary point k = (0.5, 0, 0.5)", "valence_spin_splitting_meV": 0, "valence_spin_splitting_coefficient_α_eV_Å": 0, "conduction_spin_splitting_meV": 0, "conduction_spin_splitting_coefficient_α_eV_Å": 0}, "ground_state": {"method": "r²SCAN+rVV10", "program": "dft", "energy_above_hull_meV_per_atom": 52, "magnetic_order": "none"}, "notes_on_the_results": {"notes": ["Without the coupling, neither edge is a threefold level that lies clear of the other bands, so no split-off energy is given.", "The remaining notes are on the crystal's structure and ground state.", "The crystal's relaxation began in space group P1 with 10 atoms in the primitive cell, and ended within 0.03 Å of the higher symmetry of space group R-3.", "Started from a learned potential's guess instead, DFT relaxes the crystal into another form, with space group R3 and 31.29 Å³ per atom, which is 7 meV per atom lower, and which the energy above the hull doesn't count."]}, "run_times": {"this_property": ["r²SCAN single point (10 atoms, 48 k-points): 19 s on 4 vCPUs (Intel Xeon).", "r²SCAN single point (10 atoms, 5×5×5 k-mesh): 18 s on 16 vCPUs (Intel Xeon).", "r²SCAN single point with band energies, 2 runs (10 atoms, 48 k-points): 21 s (bands at 125 k-points) and 21 s (bands at 111 k-points) on 16 vCPUs (Intel Xeon).", "r²SCAN single point with band energies (10 atoms, 48 k-points, bands at 30 k-points): 27 s on 4 vCPUs (Intel Xeon).", "r²SCAN+SOC single point with band energies (10 atoms, 48 k-points, with a search for the band edges over many further k-points): 24 s on 16 vCPUs (Intel Xeon).", "Together these used 25 vCPU-minutes."]}}